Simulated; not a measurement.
{"formula": "Ga", "space_group": "P-1", "property": "orbital make-up of the electronic states", "method": {"name": "r²SCAN, with Löwdin's projections of the states", "program": "our DFT code", "known_error": "In our tests on 61 crystals, our DFT code and VASP agreed within 0.05 eV on a centre and 1 point on a share nine times in ten, but another choice of orbitals often changes a share by 10 to 60% of itself, and typically moves a centre by 0.1 eV, or by 0.3 for an early metal's d and 0.7 for a metal's p."}, "notes": ["Our DFT code projects the states on free atoms' orbitals, made orthogonal by Löwdin's method, and our own script averages over energy, so counts and shares are approximate.", "A shell's centre is the mean energy of the middle 80% of its filled states, over all its element's atoms, and its marks are the means around their 10% and 90% points. Its count includes its share of the bonds, so a formally empty shell has one too.", "Energies are from the Fermi level, and states are counted down to −17 eV. A shell may have gaps between its marks, so its centre is a mean and needn't be a level. Weight in a distant band can pull a mark far out, and the centre too.", "Densities of states are of both spins, and are converged to about 5%, except beside narrow peaks and in dips. Those at the Fermi level are averaged over about 0.1 eV, so beside a steep edge they take in its tail.", "The rest of the states lies in shells that aren't named, such as most elements' outer s, or in no orbital, as between the atoms."], "caution": "The crystal's structure or ground state is in some doubt; see the notes after the results.", "structure": {"cell": {"a": 2.766, "b": 4.177, "c": 5.495, "alpha": 104.5, "beta": 102.66, "gamma": 109.94}, "sites": [["Ga", "1a", 0, 0, 0], ["Ga", "2i", 0.4733, 0.3037, 0.6616]], "relaxed_in": "r²SCAN", "starting_structure": "a calculated one from the Alexandria database"}, "values": {"filled_shells": {"Ga 4s": {"electrons_per_atom": 1.1, "centre_eV": -5.67, "lower_mark_eV": -10.1, "upper_mark_eV": -1.4}, "Ga 4p": {"electrons_per_atom": 1.8, "centre_eV": -4.13, "lower_mark_eV": -9.3, "upper_mark_eV": -0.7}}, "states_at_the_fermi_level_per_eV_per_atom": 0.34, "mean_states_per_eV_per_atom_in_ranges_from_the_fermi_level": {"−1.5 to 0 eV": 0.37, "−0.3 to 0 eV": 0.34, "0 to 0.3 eV": 0.35, "0 to 1.5 eV": 0.36}, "shares_at_the_fermi_level_percent": {"Ga 4p": 75, "Ga 4s": 23, "the rest": 2}, "states_at_the_fermi_level_per_eV_per_atom_of_its_element": {"Ga 4s": 0.079, "Ga 4p": 0.25}}, "ground_state": {"method": "r²SCAN", "program": "our DFT code", "energy_above_hull_meV_per_atom": 88, "magnetic_order": "none"}, "notes_on_the_results": {"notes": ["Within 1.5 eV of the Fermi level the density of states, per eV and atom and averaged over about 0.1 eV, is highest (0.41) at −1.35 eV. Within 1.5 eV of the Fermi level it is lowest (0.34) at −0.35 eV.", "The remaining notes are on the crystal's structure and ground state.", "The crystal's relaxation moved far from the starting structure.", "Another structure of this formula, a measured one (COD 9008085) in space group Cmce, lies 87 meV per atom below the crystal."]}, "run_times": {"this_property": ["Our DFT code, r²SCAN single point with density of states (3 atoms, 980 k-points, 5,850-point k-mesh for the density of states): 32 s on 16 vCPUs (Intel Xeon)."]}}